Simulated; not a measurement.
{"formula": "BiSCl", "space_group": "Pnma", "property": "relaxed structure and ground state", "method": {"name": "PBEsol", "program": "VASP 6.6.1", "in_general": "The crystal is relaxed with density functional theory in VASP, a plane-wave PAW code, using PBEsol, a GGA functional, with spin. DFT starts from a learned potential's guess (PET-MAD or PET-OMat) where that lies near the starting structure, and from the starting structure too where the guess goes far. A few collinear magnetic orders are tried wherever a moment survives, and the relaxation keeps the starting symmetry unless such an order lowers it. All this is at 0 K, for perfectly ordered crystals, without zero-point energy, spin–orbit coupling, a Hubbard U or long-range dispersion forces. VASP gives the energies, forces and stresses, and our own optimiser moves the atoms and the cell, with the stress corrected for the finite cutoff.", "caveats": ["Spin–orbit coupling, which is left out, may narrow this gap. In our tests on 266 insulators with bismuth, pooled over methods from PBE and r²SCAN to hybrids and G₀W₀, it took 0.45 eV off the gap in the median, and up to 1.7."]}, "structure": {"cell": {"a": 7.702, "b": 3.954, "c": 10.059}, "sites": [["Bi", "4c", 0.1375, 0.25, 0.134], ["S", "4c", 0.317, 0.25, 0.4536], ["Cl", "4c", 0.0271, 0.25, 0.6974]], "relaxed_in": "PBEsol", "starting_structure": "a measured one from the Crystallography Open Database", "before_relaxation": {"space_group": "Pnma", "cell": {"a": 7.751, "b": 3.995, "c": 9.992}, "sites": [["Bi", "4c", 0.1397, 0.25, 0.1323], ["S", "4c", 0.3214, 0.25, 0.4514], ["Cl", "4c", 0.0194, 0.25, 0.6927]]}}, "values": {"volume_Å3_per_atom": 25.53, "density_g_per_cm3": 5.99, "formation_energy_eV_per_atom": -0.692, "band_gap_eV": 1.75, "least_direct_gap_eV": 1.86, "magnetic_order": "none"}, "measured": ["Measured at an unlisted temperature: a = 7.751 Å, b = 3.995 Å and c = 9.992 Å (Voutsas and Rentzeperis, Zeitschrift für Kristallographie 152, 109, 1980; COD 8103601). The relaxed volume is 1.0% smaller. In the measured cell, the relaxed fractional coordinates put every atom within 0.08 Å of its measured place."], "notes_on_the_results": {"notes": ["Relaxed BiSCl: space group Pnma, 12 atoms in the primitive cell, 25.53 Å³ per atom, 5.99 g/cm³", "Neighbours: Bi has 3 S (1 at 2.62 and 2 at 2.71 Å) and 4 Cl (2 at 2.90 and 2 at 3.31 Å). S has 3 Bi (1 at 2.62 and 2 at 2.71 Å). Cl has 4 Bi (2 at 2.90 and 2 at 3.31 Å, the nearest two 86° apart). The shortest Bi–Bi distance is 3.95 Å.", "The strongest bonds, judged by their lengths, form chains, and the shortest contact between those is Bi–Cl at 3.31 Å.", "Formation energy: −0.692 eV per atom, from rhombohedral Bi (space group R-3m), orthorhombic S₈ (space group Fddd) and Cl₂ molecules.", "Magnetism: no moments survive from a start with parallel spins.", "Band gap (PBEsol): 1.75 eV, indirect, from a point near k = (0, 0.17, 0) to Γ. At their nearest, the two edges' k-points lie 0.26 Å⁻¹ apart. The least direct gap is 1.86 eV, at Γ. Spin–orbit coupling, which is left out, may narrow this gap. In our tests on 266 insulators with bismuth, pooled over methods from PBE and r²SCAN to hybrids and G₀W₀, it took 0.45 eV off the gap in the median, and up to 1.7. Here k is in the reciprocal axes of the conventional cell."]}, "run_times": {"this_calculation": ["VASP, PBEsol single point (12 atoms, 16 k-points, spin-polarised, light settings): 48 s on 16 vCPUs (AMD EPYC).", "The learned potential PET-OMat, finite-difference Hessian to precondition DFT's relaxation, 2 runs (12 atoms): 11 to 12 s each on 4 vCPUs (AMD EPYC).", "VASP, PBEsol relaxation, 2 runs (12 atoms): 3.1 min (16 k-points, 8 steps) and 3.6 min (72 k-points, 3 steps) on 16 vCPUs (AMD EPYC).", "VASP, PBEsol single point with band energies (12 atoms, 36 k-points, bands at 94 k-points): 2.2 min on 16 vCPUs (AMD EPYC).", "Together these used 2.6 vCPU-hours."]}}